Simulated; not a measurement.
{"formula": "C13H13BrF3NO5", "space_group": "P-1", "property": "band gap", "method": {"name": "HSE06, without phonons or spin–orbit coupling, but for the values that name the coupling", "program": "dft", "known_error": "In our tests on crystals of molecules or rare-gas atoms, HSE06's gap was 2 to 4.6 eV narrower than our G₀W₀'s and 3.8 narrower than one measured band gap, though 0.3 above one edge of absorption."}, "notes": ["Coordinates of k are in the reciprocal axes of the conventional cell."], "structure": {"cell": {"a": 7.114, "b": 8.127, "c": 13.058, "alpha": 96.53, "beta": 100.64, "gamma": 95.08}, "sites": [["C", "2i", 0.0707, 0.1913, 0.3296], ["C", "2i", 0.0729, 0.2413, 0.1512], ["C", "2i", 0.1101, 0.8453, 0.8791], ["C", "2i", 0.1133, 0.8943, 0.7029], ["C", "2i", 0.1605, 0.2075, 0.4424], ["C", "2i", 0.1634, 0.2587, 0.256], ["C", "2i", 0.2049, 0.9141, 0.8075], ["C", "2i", 0.245, 0.7634, 0.295], ["C", "2i", 0.2712, 0.3892, 0.9096], ["C", "2i", 0.2921, 0.4648, 0.8117], ["C", "2i", 0.3398, 0.7359, 0.4076], ["C", "2i", 0.3688, 0.3811, 0.6473], ["C", "2i", 0.4376, 0.2424, 0.5797], ["H", "2i", 0.1432, 0.2942, 0.0938], ["H", "2i", 0.1589, 0.5069, 0.773], ["H", "2i", 0.158, 0.2847, 0.8922], ["H", "2i", 0.1824, 0.9496, 0.6459], ["H", "2i", 0.159, 0.8359, 0.4843], ["H", "2i", 0.2331, 0.484, 0.9662], ["H", "2i", 0.3038, 0.3298, 0.2806], ["H", "2i", 0.3011, 0.5567, 0.4913], ["H", "2i", 0.3465, 0.983, 0.8331], ["H", "2i", 0.3951, 0.1232, 0.6045], ["H", "2i", 0.4052, 0.5699, 0.8271], ["H", "2i", 0.4058, 0.3457, 0.9454], ["H", "2i", 0.439, 0.2312, 0.4175], ["O", "2i", 0.066, 0.1911, 0.5121], ["O", "2i", 0.2638, 0.5776, 0.4178], ["O", "2i", 0.2972, 0.859, 0.4795], ["O", "2i", 0.3455, 0.3364, 0.7386], ["O", "2i", 0.3453, 0.5187, 0.622], ["N", "2i", 0.353, 0.2425, 0.4707], ["Br", "2i", 0.2317, 0.8702, 0.0228], ["F", "2i", 0.059, 0.7809, 0.2896], ["F", "2i", 0.2561, 0.6353, 0.2222], ["F", "2i", 0.3288, 0.9024, 0.267]], "relaxed_in": "r²SCAN+rVV10", "starting_structure": "a measured one from the Crystallography Open Database"}, "values": {"band_gap_eV": 4.62, "gap_type": "indirect, but nearly direct", "valence_top_at": "zone-boundary point k = (0, 0.5, 0)", "conduction_bottom_at": "zone-boundary point k = (0.5, −0.5, 0)", "least_direct_gap_eV": 4.65, "least_direct_gap_at": "zone-boundary point k = (0.5, −0.5, 0)", "band_gap_with_spin_orbit_eV": 4.61}, "ground_state": {"method": "r²SCAN+rVV10", "program": "dft", "energy_above_hull_meV_per_atom": 253, "band_gap_eV": 3.83, "magnetic_order": "none"}, "notes_on_the_results": {"notes": ["The gap with spin–orbit coupling is HSE06's, less the 0.01 eV that the coupling takes from the gap in r²SCAN on this structure.", "The remaining notes are on the crystal's structure and ground state.", "Its volume ends 5% smaller than in the measured structure from which it began. The calculation leaves out thermal and zero-point expansion."]}, "run_times": {"this_property": ["HSE06 single point with band energies (72 atoms, 12 k-points, bands at 6 k-points): 48 s on 32 vCPUs (Intel Xeon).", "r²SCAN single point, 2 runs (72 atoms): 19 s (18 k-points) and 67 s (72 k-points) on 16 vCPUs (Intel Xeon).", "r²SCAN single point with band energies, 3 runs (72 atoms, 18 k-points): from 24 s (bands at 31 k-points) to 47 s (bands at 65 k-points) on 16 vCPUs (Intel Xeon), summing to 99 s.", "r²SCAN+SOC single point with band energies (72 atoms, 18 k-points, with a search for the band edges over many further k-points): 50 s on 16 vCPUs (Intel Xeon).", "Together these used 88 vCPU-minutes.", "Of these, the runs added for a study of the band edges with spin–orbit coupling (methods run: r²SCAN, r²SCAN+SOC) used 63 vCPU-minutes.", "A calculation may also rest on runs that weren't added for it."]}}